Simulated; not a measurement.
{"formula": "BeP2", "space_group": "P4_12_12", "property": "Seebeck coefficient against doping and temperature", "of": {"carriers": "electrons"}, "method": {"name": "Boltzmann equation at a constant relaxation time, on HSE06's bands with spin–orbit coupling, as our own script fitted them to its levels and r²SCAN's", "program": "The DFT code and BoltzTraP2 26.3.1", "known_error": "In our only tests with gaps over 1 eV in r²SCAN, on three oxides and TiCoSb, whose gaps reach 2.2 eV, it fell short of all 14 measured coefficients, typically by a third. Our checks add no k-points between the lines that a note describes, so a value can occasionally be off by several times what they show, above all where many bands cross near an edge, as in a supercell."}, "notes": ["Each mass is that of one parabolic band with as many electrons and the same conductivity or Seebeck coefficient.", "The values without an axis are for grains of all orientations side by side.", "While one sign of carrier conducts, the coefficient depends on how the relaxation time changes with energy, and not on its length. The second set of values has scattering in proportion to the density of states, which in doped crystals missed measurements by more, nearly always falling short, and sometimes had the wrong sign.", "The highest power factor is sought among the dopings of 10¹⁷ to 10²¹ per cm³ that give the coefficient the carriers' own sign, and leave the Fermi level within 0.5 eV of the gap.", "Doping only moves the Fermi level in the static crystal's bands, which is crude at 10²¹ per cm³. Phonon drag and polarons are left out, and whether the crystal can be so doped or so heated isn't calculated.", "The remaining notes are on the crystal's structure and ground state.", "The gap in r²SCAN is typically 20 to 30% too narrow, by our tests."], "values": {"net_doping_per_cm3": [1e+18, 1e+19, 1e+20, 1e+21], "seebeck_coefficient_microvolt_per_K": {"300 K": [-550, -352, -158, -35], "600 K": [-619, -421, -225, -68], "900 K": [-665, -466, -270, -100]}, "seebeck_coefficient_with_scattering_by_density_of_states_microvolt_per_K": {"300 K": [-533, -335, -144, -14], "600 K": [-597, -399, -202, -41], "900 K": [-636, -437, -240, -70]}, "seebeck_coefficient_by_axis_microvolt_per_K": {"a": {"300 K": [-545, -347, -153, -44], "600 K": [-617, -419, -224, -84], "900 K": [-670, -472, -278, -119]}, "c": {"300 K": [-558, -360, -165, null], "600 K": [-622, -424, -227, null], "900 K": [-657, -458, -260, -70]}}, "conductivity_over_relaxation_time_1e18_per_ohm_m_s": {"300 K": [0.034, 0.34, 3.3, 26], "600 K": [0.031, 0.31, 3.0, 25], "900 K": [0.029, 0.29, 2.8, 25]}, "conductivity_over_relaxation_time_by_axis_1e18_per_ohm_m_s": {"a": {"300 K": [0.031, 0.3, 2.9, 22], "600 K": [0.027, 0.27, 2.6, 23], "900 K": [0.025, 0.25, 2.5, 23]}, "c": {"300 K": [0.041, 0.41, 4.1, 34], "600 K": [0.04, 0.39, 3.9, 31], "900 K": [0.036, 0.36, 3.6, 28]}}, "undoped_seebeck_coefficient_microvolt_per_K": {"900 K": -46}, "undoped_seebeck_coefficient_with_scattering_by_density_of_states_microvolt_per_K": {"900 K": -250}, "undoped_seebeck_coefficient_by_axis_microvolt_per_K": {"a": {"900 K": -117}, "c": {"900 K": null}}, "undoped_conductivity_over_relaxation_time_1e18_per_ohm_m_s": {"900 K": 2.3e-05}, "undoped_conductivity_over_relaxation_time_by_axis_1e18_per_ohm_m_s": {"a": {"900 K": 1.9e-05}, "c": {"900 K": 3.2e-05}}, "undoped_carriers_of_each_sign_per_cm3": {"900 K": 430000000000000.0}, "fermi_level_above_the_conduction_band_bottom_eV": {"300 K": [-0.11, -0.05, 0.03, 0.24], "600 K": [-0.26, -0.14, -0.01, 0.23], "900 K": [-0.43, -0.25, -0.06, 0.22]}, "conductivity_mass_in_electron_masses": {"300 K": [0.83, 0.83, 0.86, 1.1], "600 K": [0.91, 0.91, 0.93, 1.1], "900 K": [0.98, 0.98, 1.0, 1.1]}, "seebeck_mass_in_electron_masses": {"300 K": [1.6, 1.5, 1.4, 1.2], "600 K": [1.3, 1.3, 1.3, 1.2], "900 K": [1.3, 1.3, 1.2, 1.2]}, "highest_power_factor_over_relaxation_time_1e10_W_per_m_K2_s": {"300 K": 8.3, "600 K": 17, "900 K": 27}, "doping_at_that_power_factor_per_cm3": {"300 K": 9e+19, "600 K": 2e+20, "900 K": 4e+20}, "seebeck_coefficient_at_that_power_factor_microvolt_per_K": {"300 K": -168, "600 K": -164, "900 K": -157}, "gap_of_these_bands_eV": 2.09}, "structure": {"cell": {"a": 4.798, "c": 17.114}, "sites": [["Be", "8b", 0.1467, 0.343, 0.303], ["P", "8b", 0.0083, 0.9827, 0.6257], ["P", "8b", 0.1696, 0.6798, 0.0525]], "relaxed_in": "r²SCAN", "starting_structure": "a guess, made by putting other elements into another crystal's structure, and relaxing or resizing it with learned potentials"}, "ground_state": {"method": "r²SCAN", "program": "dft", "energy_above_hull_meV_per_atom": 22, "magnetic_order": "none"}, "notes_on_the_results": {"notes": ["The bands are r²SCAN's, corrected by a fit to HSE06's own levels at 36 k-points. Near the edges the fit misses a point that is left out of it by about 2 meV, on average.", "The bands have a gap of 2.09 eV, against a gap of 1.54 eV in r²SCAN with spin–orbit coupling.", "The sums count the calculated bands' states within 1.2 eV of the band edges, with BoltzTraP2's limit on the Fermi function's argument (fd._FD_XMAX) set to 60. For the second set, our script finds the mean squared velocity at each energy in bins of 0.005 meV, on up to eight randomly shifted k-meshes.", "BoltzTraP2 interpolated the bands from 612 k-points that symmetry leaves distinct, and misses further points near the edges by about 1 meV. The crystal's lattice planes lie up to 17.1 Å apart, so each k-point near a band edge was put on a line of 16 across the zone, at right angles to those planes. As a check, the sums were repeated with lines of half as many, and with a Fourier series that is smoother from one line to the next, each time with other random shifts. That changes the given tables of Seebeck coefficients and conductivities by 5% or less, with a coefficient's size taken as at least 86 μV/K and at most 500. Any that it changes by over 5%, or doesn't give, is null, as is an axis's coefficient wherever its conductivity is. So is any mass or power factor that rests on one, or itself changes by over 10%, or whose best doping isn't settled.", "The undoped values hang on the gap, and the coefficient above all on the assumption that electrons and holes have the same relaxation time. At 900 K they hold only for a perfect crystal, since a real one's defects can outnumber so few carriers. At 300 and 600 K so few carriers cross the gap that they aren't given.", "The remaining notes are on the crystal's structure and ground state.", "The crystal lies 22 meV per atom above another structure of this formula, one from the Materials Project in space group C2/c."]}, "run_times": {"this_property": ["r²SCAN+SOC single point with band energies, 6 runs (24 atoms, 32 k-points): from 13 s (bands at 4 k-points) to 85 s (bands at 107 k-points) on 16 vCPUs (AMD EPYC), summing to 3.7 min.", "Gaussian-process model of a hybrid's correction to the bands, 3 runs: 2 to 3 s each on 4 vCPUs (Intel Xeon), summing to 7 s.", "HSE06+SOC single point with band energies, 2 runs (24 atoms, 16 k-points, light settings): 3.7 min (bands at 12 k-points) and 5.6 min (bands at 18 k-points) on 16 vCPUs (AMD EPYC).", "r²SCAN+SOC single point with band energies, 4 runs (24 atoms, 32 k-points): from 89 s (bands at 112 k-points) to 7.3 min (bands at 111 k-points) on 16 vCPUs (Intel Xeon), summing to 18 min.", "BoltzTraP2, band interpolation and Boltzmann transport, 3 runs (24 atoms, 38 bands): from 35 s (326 irreducible k-points) to 49 s (612 irreducible k-points) on 4 vCPUs (AMD EPYC), summing to 2.2 min.", "Together these used 8.5 vCPU-hours."]}}